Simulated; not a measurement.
{"material": "amorphous Y₀.₇Si₀.₃O₁N₀.₄₃ on InGaAs₂", "family": "amorphous insulators on silicon, germanium and other cubic channels", "design": {"channel": "InGaAs2", "host": "Y", "guest": "Si", "share": 0.3, "nitrogen": 0.3}, "what": "one periodic stack of amorphous Y₀.₇Si₀.₃O₁N₀.₄₃ and InGaAs₂(001), with two interfaces", "formula": "Ga24In24Y42As40N28O69Si18", "method": "A stack is periodic, with two abrupt interfaces on InGaAs₂(001), and has no native oxide, interlayer, hydrogen or fixed charge. Both of the channel's faces end in Ga and In. The insulator has just enough extra anions to take the electrons of the faces' cut bonds. The channel is an unstrained, ordered cell of eight atoms, and not a random alloy. The insulator was melted and quenched between the faces by the learned potential PET-MAD, with every mass set to 25 u, under restraints that keep the channel whole, its back bonds free of anions, the anions apart and the film unpolarised. Then r²SCAN relaxed it for up to about eight steps at one k-point, with the channel's inner planes held, and lined up the two sides by the potentials at their atoms. The insulator's edges are medians over 6 cells of the glass alone, which PET-MAD quenched and r²SCAN relaxed. They are from PBE0 with 1/ε∞ of exact exchange, in one snapshot of PET-MAD's zero-point and 300 K vibrations. The channel's edges are HSE06's at r²SCAN's lattice, with the valence edge raised as spin–orbit coupling raises r²SCAN's. The code is our DFT code, but for the channel's lattice and spin–orbit shift and the glass's ε∞, which are VASP's.", "check_against_measurements": {"summary": "This method failed its check, against internal photoemission from one group on 12 channels and photoemission from seven groups on silicon. Between channels, a change in the insulator's conduction edge over the channel's valence edge was 0.68 eV off (root mean square), where 0.5 was allowed and predicting no change gives 0.70. A change of insulator was 0.69 eV off for electrons, against 0.64, and 0.87 for holes, against 0.92. Without silica, both were about twice as far off as predicting no change. Against internal photoemission, the conduction edges of insulators other than silica lay 0.5 eV too low on silicon, on average, and 0.5 eV too high on germanium. Barriers for holes were 0.7 eV too high on average, and Al₂O₃'s and HfO₂'s on silicon 0.9 to 2.3 eV too high. Nine of the alloy channels weren't compared, SiGe among them. The channel's gap, which the barrier for electrons subtracts, is unchecked, as are the density, the permittivity and the bonds.", "properties": {}}, "caveats": ["The potential feels no long-range field, and it sets where the ions near the interface end up, and so the interface's dipole. Melting eight pairs again in r²SCAN moved their mean barriers by up to 0.7 eV, and the standard errors leave that out.", "A stack has a gap if r²SCAN gives it over 0.3 eV at its one k-point. The others are averaged in, and the mean is unsound if they are the majority.", "By our own rule, a cell is partly crystallised if its cations' strongest Bragg peak is over half a perfect crystal's. Glassy ones have 0.15 to 0.4 of it, and some lie between.", "The hybrid's gaps of these glasses can miss those of real films by about 2 eV either way. Silica's is 9.9 eV against a measured 8.9 (Afanas'ev and Stesmans, 2000)."], "this_stack": {"electron_barrier_ev": 2.562, "hole_barrier_ev": 1.503, "r2scan_gap_at_one_k_point_ev": 1.263}, "mean_of_all_stacks": {"electron_barrier_ev": 2.56, "hole_barrier_ev": 1.503, "percent_with_a_gap": 90.0}, "partly_crystallised": false, "strongest_bragg_peak_of_the_cations": 0.152, "mean_atom_of_the_channel_faces": {"bonds_to_insulator_anions": 1.875, "bonds_to_insulator_cations": 0.125, "bonds_along_the_face": 0.0, "share_with_under_four_bonds": 0.312}, "largest_force_left_ev_angstrom": 0.363, "quench_ps": 13.8, "structure_from_learned_potential": {"lattice_angstrom": [[11.782, 0.0, 0.0], [0.0, 11.782, 0.0], [0.0, 0.0, 33.058]], "sites_fractional": [["Ga", 0.9747, 0.965, 0.436], ["In", 0.2897, 0.3035, 0.4405], ["Ga", 0.0151, 0.5322, 0.4443], ["In", 0.2407, 0.7572, 0.4431], ["Ga", 0.4725, 0.9795, 0.465], ["In", 0.7546, 0.2339, 0.4562], ["Ga", 0.5134, 0.4959, 0.4398], ["In", 0.775, 0.7871, 0.4339], ["As", 0.112, 0.3827, 0.4031], ["As", 0.3941, 0.1296, 0.4073], ["As", 0.119, 0.877, 0.3941], ["As", 0.3952, 0.6391, 0.4013], ["As", 0.6273, 0.359, 0.4032], ["As", 0.882, 0.1239, 0.4027], ["As", 0.5974, 0.886, 0.4048], ["As", 0.8869, 0.6299, 0.3971], ["Ga", 0.9997, 0.2496, 0.3577], ["In", 0.2599, 0.014, 0.3572], ["Ga", 0.0025, 0.7519, 0.3525], ["In", 0.2534, 0.5057, 0.3579], ["Ga", 0.5018, 0.2477, 0.3576], ["In", 0.7472, 0.0016, 0.357], ["Ga", 0.5026, 0.756, 0.3551], ["In", 0.7479, 0.495, 0.3568], ["As", 0.1151, 0.125, 0.3118], ["As", 0.385, 0.375, 0.3118], ["As", 0.1151, 0.625, 0.3118], ["As", 0.385, 0.875, 0.3118], ["As", 0.6151, 0.125, 0.3118], ["As", 0.885, 0.375, 0.3118], ["As", 0.6151, 0.625, 0.3118], ["As", 0.885, 0.875, 0.3118], ["Ga", 0.0, 0.0, 0.2673], ["In", 0.25, 0.25, 0.2673], ["Ga", 0.0, 0.5, 0.2673], ["In", 0.25, 0.75, 0.2673], ["Ga", 0.5, 0.0, 0.2673], ["In", 0.75, 0.25, 0.2673], ["Ga", 0.5, 0.5, 0.2673], ["In", 0.75, 0.75, 0.2673], ["As", 0.1151, 0.375, 0.2227], ["As", 0.385, 0.125, 0.2227], ["As", 0.1151, 0.875, 0.2227], ["As", 0.385, 0.625, 0.2227], ["As", 0.6151, 0.375, 0.2227], ["As", 0.885, 0.125, 0.2227], ["As", 0.6151, 0.875, 0.2227], ["As", 0.885, 0.625, 0.2227], ["Ga", 0.0, 0.25, 0.1782], ["In", 0.25, 0.0, 0.1782], ["Ga", 0.0, 0.75, 0.1782], ["In", 0.25, 0.5, 0.1782], ["Ga", 0.5, 0.25, 0.1782], ["In", 0.75, 0.0, 0.1782], ["Ga", 0.5, 0.75, 0.1782], ["In", 0.75, 0.5, 0.1782], ["As", 0.1151, 0.125, 0.1336], ["As", 0.385, 0.375, 0.1336], ["As", 0.1151, 0.625, 0.1336], ["As", 0.385, 0.875, 0.1336], ["As", 0.6151, 0.125, 0.1336], ["As", 0.885, 0.375, 0.1336], ["As", 0.6151, 0.625, 0.1336], ["As", 0.885, 0.875, 0.1336], ["Ga", 0.004, 0.0023, 0.087], ["In", 0.2526, 0.2486, 0.0881], ["Ga", 0.9972, 0.503, 0.0894], ["In", 0.24, 0.7621, 0.089], ["Ga", 0.499, 0.9988, 0.0896], ["In", 0.7492, 0.2513, 0.0879], ["Ga", 0.5062, 0.4926, 0.0894], ["In", 0.7537, 0.7443, 0.0895], ["As", 0.1261, 0.3895, 0.0471], ["As", 0.3827, 0.115, 0.041], ["As", 0.1273, 0.894, 0.0392], ["As", 0.3703, 0.6132, 0.0493], ["As", 0.6275, 0.3811, 0.0374], ["As", 0.8929, 0.1375, 0.0431], ["As", 0.6226, 0.8823, 0.0447], ["As", 0.8768, 0.6152, 0.0432], ["Ga", 0.0277, 0.2668, 0.999], ["In", 0.2388, 0.0567, 0.9803], ["Ga", 0.9935, 0.7612, 0.0065], ["In", 0.222, 0.5365, 0.9956], ["Ga", 0.5061, 0.2415, 0.0031], ["In", 0.7926, 0.9835, 0.0004], ["Ga", 0.5149, 0.7227, 0.0201], ["In", 0.8008, 0.4582, 0.985], ["N", 0.7417, 0.504, 0.6706], ["Si", 0.4007, 0.3748, 0.5137], ["O", 0.5765, 0.5815, 0.7192], ["O", 0.8159, 0.1689, 0.7757], ["Y", 0.6145, 0.8647, 0.8408], ["N", 0.227, 0.3171, 0.7885], ["N", 0.2431, 0.7667, 0.8628], ["O", 0.5641, 0.8853, 0.5037], ["O", 0.5998, 0.6714, 0.643], ["Y", 0.7516, 0.5728, 0.5213], ["N", 0.6802, 0.9395, 0.588], ["O", 0.7984, 0.7943, 0.812], ["O", 0.7174, 0.3929, 0.9291], ["O", 0.9567, 0.3855, 0.9693], ["Si", 0.7207, 0.0152, 0.6312], ["N", 0.5141, 0.9738, 0.8876], ["O", 0.8967, 0.3805, 0.8715], ["Y", 0.0198, 0.9753, 0.9278], ["O", 0.9574, 0.5481, 0.6293], ["O", 0.6325, 0.3438, 0.5881], ["O", 0.4666, 0.0838, 0.5074], ["O", 0.2724, 0.88, 0.7548], ["Y", 0.0352, 0.7148, 0.6136], ["Y", 0.112, 0.9831, 0.7786], ["N", 0.486, 0.2379, 0.9491], ["O", 0.8716, 0.9132, 0.876], ["O", 0.9074, 0.0694, 0.5502], ["O", 0.2898, 0.3133, 0.8693], ["N", 0.2956, 0.638, 0.7166], ["Y", 0.605, 0.1403, 0.9102], ["Si", 0.918, 0.3927, 0.5037], ["N", 0.29, 0.8834, 0.5547], ["Y", 0.8813, 0.8563, 0.6925], ["O", 0.7068, 0.4964, 0.86], ["O", 0.3978, 0.4587, 0.5522], ["O", 0.0897, 0.5638, 0.7722], ["Y", 0.299, 0.1981, 0.7348], ["Y", 0.5923, 0.9211, 0.7295], ["Y", 0.5443, 0.5153, 0.5932], ["N", 0.1097, 0.1721, 0.9661], ["O", 0.816, 0.7457, 0.5362], ["N", 0.1348, 0.0441, 0.5224], ["N", 0.2597, 0.1187, 0.6692], ["Y", 0.5076, 0.7093, 0.4981], ["N", 0.6656, 0.7654, 0.8987], ["Y", 0.897, 0.1971, 0.844], ["O", 0.9035, 0.3327, 0.4601], ["Si", 0.7984, 0.0329, 0.7776], ["O", 0.9454, 0.2506, 0.688], ["Y", 0.0352, 0.3813, 0.6515], ["Si", 0.8995, 0.8702, 0.8313], ["O", 0.3238, 0.9266, 0.4735], ["O", 0.9909, 0.3132, 0.5354], ["Y", 0.4483, 0.0719, 0.6699], ["Y", 0.6309, 0.5879, 0.9194], ["Si", 0.5887, 0.231, 0.6109], ["O", 0.6864, 0.0221, 0.9511], ["Y", 0.0558, 0.103, 0.6867], ["N", 0.9048, 0.8659, 0.9733], ["O", 0.7078, 0.1546, 0.6173], ["Y", 0.1598, 0.7764, 0.7136], ["O", 0.1908, 0.3624, 0.6884], ["O", 0.0856, 0.0731, 0.5991], ["Y", 0.5373, 0.4852, 0.8314], ["Si", 0.1062, 0.2395, 0.7893], ["O", 0.9887, 0.3203, 0.7919], ["Y", 0.2897, 0.5881, 0.8766], ["Si", 0.2799, 0.7364, 0.56], ["N", 0.698, 0.1491, 0.5111], ["Y", 0.4889, 0.9576, 0.5654], ["Y", 0.1446, 0.2258, 0.5525], ["N", 0.9549, 0.5327, 0.4989], ["N", 0.8863, 0.8817, 0.4717], ["O", 0.7279, 0.7324, 0.7093], ["Y", 0.0259, 0.5301, 0.9329], ["Y", 0.2122, 0.5356, 0.518], ["O", 0.57, 0.6464, 0.8027], ["O", 0.8383, 0.5907, 0.9384], ["O", 0.3336, 0.6804, 0.5162], ["O", 0.5932, 0.6566, 0.5509], ["O", 0.1725, 0.332, 0.6043], ["Si", 0.6677, 0.624, 0.6837], ["N", 0.7042, 0.2549, 0.859], ["Y", 0.3298, 0.9413, 0.8683], ["Y", 0.8166, 0.2481, 0.5681], ["O", 0.9127, 0.989, 0.8036], ["N", 0.0429, 0.9339, 0.7185], ["Y", 0.4047, 0.6753, 0.661], ["Y", 0.8455, 0.767, 0.9197], ["O", 0.5493, 0.6948, 0.9684], ["Si", 0.2236, 0.933, 0.5114], ["Si", 0.1031, 0.7484, 0.8657], ["Si", 0.3256, 0.3506, 0.8228], ["O", 0.079, 0.6456, 0.9801], ["O", 0.3929, 0.3563, 0.7226], ["O", 0.9717, 0.1269, 0.8965], ["O", 0.1393, 0.6185, 0.4639], ["Si", 0.561, 0.175, 0.5233], ["O", 0.074, 0.6058, 0.866], ["O", 0.8624, 0.3635, 0.6167], ["N", 0.1149, 0.1508, 0.7499], ["N", 0.867, 0.5344, 0.771], ["O", 0.1435, 0.8356, 0.4902], ["O", 0.2767, 0.3053, 0.5138], ["O", 0.79, 0.3892, 0.5241], ["Si", 0.0309, 0.0072, 0.5586], ["O", 0.4782, 0.7995, 0.7058], ["O", 0.6192, 0.5835, 0.4708], ["N", 0.5055, 0.2455, 0.6507], ["O", 0.8461, 0.0013, 0.6503], ["O", 0.3378, 0.4925, 0.8185], ["O", 0.0894, 0.1654, 0.8312], ["N", 0.4449, 0.0589, 0.7412], ["O", 0.9841, 0.6955, 0.7183], ["N", 0.2129, 0.0173, 0.9149], ["Si", 0.98, 0.5726, 0.7403], ["Y", 0.5757, 0.8731, 0.9403], ["O", 0.0144, 0.8712, 0.5658], ["Y", 0.7708, 0.9578, 0.5249], ["N", 0.1485, 0.6683, 0.5591], ["O", 0.0364, 0.7881, 0.9063], ["O", 0.4106, 0.9562, 0.6227], ["Y", 0.7299, 0.6561, 0.7713], ["O", 0.4582, 0.3084, 0.8154], ["O", 0.6831, 0.0221, 0.8051], ["O", 0.8704, 0.7669, 0.6342], ["Y", 0.6153, 0.21, 0.7957], ["Y", 0.4274, 0.7081, 0.7593], ["Y", 0.3844, 0.3785, 0.9232], ["N", 0.3834, 0.444, 0.4688], ["N", 0.4804, 0.8725, 0.7918], ["O", 0.6637, 0.3286, 0.7496], ["O", 0.3001, 0.0274, 0.8088], ["O", 0.7794, 0.9562, 0.7387], ["O", 0.994, 0.4662, 0.7101], ["N", 0.224, 0.4874, 0.9338], ["Y", 0.2309, 0.9607, 0.621], ["Y", 0.235, 0.4716, 0.7379], ["O", 0.3653, 0.6979, 0.5964], ["O", 0.7546, 0.5534, 0.5899], ["O", 0.6272, 0.9962, 0.6683], ["Si", 0.7552, 0.3789, 0.8812], ["Si", 0.8256, 0.495, 0.6275], ["Y", 0.8582, 0.3403, 0.7354], ["Y", 0.7246, 0.7524, 0.597], ["Y", 0.3193, 0.3279, 0.6454], ["Si", 0.3786, 0.9624, 0.7737], ["O", 0.4401, 0.4872, 0.6468], ["O", 0.1705, 0.8007, 0.6483], ["O", 0.0284, 0.8141, 0.8274], ["O", 0.529, 0.1535, 0.5728], ["Y", 0.0, 0.7399, 0.5126], ["N", 0.4683, 0.5207, 0.8917], ["Y", 0.5563, 0.3936, 0.6984], ["Y", 0.9807, 0.4909, 0.8214], ["Y", 0.1482, 0.192, 0.8986], ["O", 0.5164, 0.3007, 0.5115]]}, "structure_after_r2scan": {"lattice_angstrom": [[11.782, 0.0, 0.0], [0.0, 11.782, 0.0], [0.0, 0.0, 33.058]], "sites_fractional": [["Ga", 0.9694, 0.9514, 0.4345], ["In", 0.2958, 0.3073, 0.4377], ["Ga", 0.0088, 0.5327, 0.4416], ["In", 0.2415, 0.7545, 0.4473], ["Ga", 0.4795, 0.9327, 0.4702], ["In", 0.7572, 0.2216, 0.4588], ["Ga", 0.5208, 0.4898, 0.4379], ["In", 0.7595, 0.7773, 0.4407], ["As", 0.1103, 0.3815, 0.4031], ["As", 0.3949, 0.1305, 0.4066], ["As", 0.1221, 0.8704, 0.3949], ["As", 0.394, 0.634, 0.403], ["As", 0.6322, 0.3494, 0.403], ["As", 0.8827, 0.1172, 0.4028], ["As", 0.593, 0.8823, 0.4064], ["As", 0.8779, 0.6332, 0.3974], ["Ga", 0.999, 0.2472, 0.3579], ["In", 0.2589, 0.0148, 0.3579], ["Ga", 0.0007, 0.7506, 0.3535], ["In", 0.2527, 0.5053, 0.3582], ["Ga", 0.4989, 0.2465, 0.3572], ["In", 0.7442, 0.9989, 0.3579], ["Ga", 0.4982, 0.7517, 0.3562], ["In", 0.746, 0.4921, 0.3572], ["As", 0.1151, 0.125, 0.3118], ["As", 0.385, 0.375, 0.3118], ["As", 0.1151, 0.625, 0.3118], ["As", 0.385, 0.875, 0.3118], ["As", 0.6151, 0.125, 0.3118], ["As", 0.885, 0.375, 0.3118], ["As", 0.6151, 0.625, 0.3118], ["As", 0.885, 0.875, 0.3118], ["Ga", 0.0, 0.0, 0.2673], ["In", 0.25, 0.25, 0.2673], ["Ga", 0.0, 0.5, 0.2673], ["In", 0.25, 0.75, 0.2673], ["Ga", 0.5, 0.0, 0.2673], ["In", 0.75, 0.25, 0.2673], ["Ga", 0.5, 0.5, 0.2673], ["In", 0.75, 0.75, 0.2673], ["As", 0.1151, 0.375, 0.2227], ["As", 0.385, 0.125, 0.2227], ["As", 0.1151, 0.875, 0.2227], ["As", 0.385, 0.625, 0.2227], ["As", 0.6151, 0.375, 0.2227], ["As", 0.885, 0.125, 0.2227], ["As", 0.6151, 0.875, 0.2227], ["As", 0.885, 0.625, 0.2227], ["Ga", 0.0, 0.25, 0.1782], ["In", 0.25, 0.0, 0.1782], ["Ga", 0.0, 0.75, 0.1782], ["In", 0.25, 0.5, 0.1782], ["Ga", 0.5, 0.25, 0.1782], ["In", 0.75, 0.0, 0.1782], ["Ga", 0.5, 0.75, 0.1782], ["In", 0.75, 0.5, 0.1782], ["As", 0.1151, 0.125, 0.1336], ["As", 0.385, 0.375, 0.1336], ["As", 0.1151, 0.625, 0.1336], ["As", 0.385, 0.875, 0.1336], ["As", 0.6151, 0.125, 0.1336], ["As", 0.885, 0.375, 0.1336], ["As", 0.6151, 0.625, 0.1336], ["As", 0.885, 0.875, 0.1336], ["Ga", 0.0011, 0.0059, 0.086], ["In", 0.2534, 0.2474, 0.0882], ["Ga", 0.9945, 0.5054, 0.0896], ["In", 0.2386, 0.7644, 0.0891], ["Ga", 0.4987, 0.9987, 0.0899], ["In", 0.7549, 0.2469, 0.0859], ["Ga", 0.5071, 0.4906, 0.0894], ["In", 0.754, 0.7437, 0.0894], ["As", 0.1297, 0.3958, 0.0492], ["As", 0.3768, 0.1081, 0.042], ["As", 0.122, 0.8954, 0.039], ["As", 0.3689, 0.6129, 0.0511], ["As", 0.6255, 0.3763, 0.0367], ["As", 0.9014, 0.1389, 0.0376], ["As", 0.6237, 0.8832, 0.0449], ["As", 0.8706, 0.6094, 0.0429], ["Ga", 0.0516, 0.2823, 0.9951], ["In", 0.227, 0.0562, 0.9799], ["Ga", 0.986, 0.7584, 0.0083], ["In", 0.2204, 0.5444, 0.9964], ["Ga", 0.5024, 0.2325, 0.0043], ["In", 0.791, 0.9804, 0.9972], ["Ga", 0.5179, 0.7187, 0.0231], ["In", 0.7985, 0.4397, 0.9828], ["N", 0.7375, 0.4743, 0.6688], ["Si", 0.4078, 0.3654, 0.5136], ["O", 0.5805, 0.5477, 0.7206], ["O", 0.8071, 0.139, 0.7773], ["Y", 0.6005, 0.8461, 0.8428], ["N", 0.211, 0.2847, 0.7903], ["N", 0.2262, 0.748, 0.864], ["O", 0.5487, 0.8322, 0.5072], ["O", 0.6018, 0.6462, 0.6449], ["Y", 0.755, 0.5544, 0.5219], ["N", 0.6896, 0.915, 0.5907], ["O", 0.7795, 0.7622, 0.8118], ["O", 0.7141, 0.365, 0.9297], ["O", 0.9613, 0.3867, 0.9674], ["Si", 0.7258, 0.9912, 0.6343], ["N", 0.4972, 0.9561, 0.8888], ["O", 0.883, 0.3487, 0.8693], ["Y", 0.0088, 0.9305, 0.9208], ["O", 0.9643, 0.5139, 0.6339], ["O", 0.6424, 0.3138, 0.5869], ["O", 0.4836, 0.0458, 0.5085], ["O", 0.2681, 0.8514, 0.7555], ["Y", 0.0397, 0.6771, 0.6198], ["Y", 0.1018, 0.9503, 0.7787], ["N", 0.4751, 0.2228, 0.9509], ["O", 0.8611, 0.8797, 0.8747], ["O", 0.9235, 0.0757, 0.5537], ["O", 0.2662, 0.2904, 0.8719], ["N", 0.2936, 0.6057, 0.7169], ["Y", 0.5879, 0.1246, 0.9106], ["Si", 0.9249, 0.3787, 0.5017], ["N", 0.2929, 0.8548, 0.5573], ["Y", 0.8758, 0.8186, 0.6953], ["O", 0.6942, 0.4734, 0.8619], ["O", 0.4334, 0.4459, 0.5513], ["O", 0.0837, 0.5317, 0.7704], ["Y", 0.2833, 0.164, 0.7339], ["Y", 0.5865, 0.8916, 0.7313], ["Y", 0.5618, 0.4836, 0.5994], ["N", 0.1641, 0.2188, 0.963], ["O", 0.8151, 0.7277, 0.5354], ["N", 0.1541, 0.032, 0.5364], ["N", 0.2665, 0.0933, 0.6693], ["Y", 0.4939, 0.6567, 0.5091], ["N", 0.6425, 0.7422, 0.8996], ["Y", 0.8814, 0.1679, 0.8452], ["O", 0.9119, 0.3139, 0.4591], ["Si", 0.7898, 0.0037, 0.7779], ["O", 0.9358, 0.2135, 0.6893], ["Y", 0.0348, 0.3429, 0.6556], ["Si", 0.8841, 0.8342, 0.8297], ["O", 0.322, 0.9138, 0.4766], ["O", 0.0029, 0.3107, 0.5346], ["Y", 0.4526, 0.0515, 0.6714], ["Y", 0.611, 0.5621, 0.9212], ["Si", 0.5951, 0.2038, 0.611], ["O", 0.6761, 0.0024, 0.9489], ["Y", 0.0321, 0.0595, 0.6843], ["N", 0.8987, 0.8543, 0.9717], ["O", 0.714, 0.1289, 0.6188], ["Y", 0.1574, 0.7441, 0.715], ["O", 0.189, 0.3331, 0.6927], ["O", 0.0731, 0.0338, 0.612], ["Y", 0.5235, 0.4425, 0.8356], ["Si", 0.0918, 0.2043, 0.7893], ["O", 0.9751, 0.286, 0.7921], ["Y", 0.2854, 0.5656, 0.8766], ["Si", 0.2716, 0.7103, 0.5611], ["N", 0.7044, 0.1321, 0.5128], ["Y", 0.4988, 0.9274, 0.5675], ["Y", 0.1523, 0.2205, 0.5532], ["N", 0.96, 0.5189, 0.4973], ["N", 0.884, 0.8727, 0.472], ["O", 0.7292, 0.697, 0.712], ["Y", 0.0251, 0.5406, 0.9331], ["Y", 0.183, 0.5174, 0.5152], ["O", 0.546, 0.5991, 0.8032], ["O", 0.8235, 0.5736, 0.9394], ["O", 0.3111, 0.6562, 0.515], ["O", 0.6043, 0.6258, 0.557], ["O", 0.1752, 0.3063, 0.608], ["Si", 0.6682, 0.5935, 0.685], ["N", 0.6859, 0.233, 0.8585], ["Y", 0.3139, 0.9212, 0.8699], ["Y", 0.8178, 0.2346, 0.5675], ["O", 0.9018, 0.9542, 0.8035], ["N", 0.0353, 0.8955, 0.72], ["Y", 0.4005, 0.6491, 0.6612], ["Y", 0.819, 0.7466, 0.9217], ["O", 0.5478, 0.6791, 0.9721], ["Si", 0.2274, 0.9181, 0.5169], ["Si", 0.0895, 0.7123, 0.8634], ["Si", 0.308, 0.3178, 0.825], ["O", 0.0787, 0.6501, 0.9827], ["O", 0.3907, 0.3186, 0.7236], ["O", 0.9574, 0.098, 0.9007], ["O", 0.1278, 0.6221, 0.463], ["Si", 0.5647, 0.1495, 0.5237], ["O", 0.0755, 0.57, 0.8626], ["O", 0.8668, 0.3345, 0.6184], ["N", 0.1007, 0.1159, 0.7498], ["N", 0.8607, 0.508, 0.7714], ["O", 0.1362, 0.838, 0.4929], ["O", 0.2729, 0.3176, 0.5165], ["O", 0.795, 0.3709, 0.5209], ["Si", 0.0353, 0.9976, 0.5661], ["O", 0.4787, 0.7654, 0.7084], ["O", 0.6231, 0.5711, 0.4722], ["N", 0.5107, 0.2239, 0.6501], ["O", 0.8502, 0.9745, 0.6548], ["O", 0.3266, 0.4585, 0.8194], ["O", 0.0713, 0.1307, 0.8315], ["N", 0.4404, 0.0301, 0.7432], ["O", 0.9852, 0.6562, 0.7134], ["N", 0.1928, 0.9959, 0.9176], ["Si", 0.9724, 0.5392, 0.7393], ["Y", 0.5592, 0.8567, 0.9415], ["O", 0.9869, 0.8686, 0.5614], ["Y", 0.8023, 0.9405, 0.5328], ["N", 0.1359, 0.6508, 0.5606], ["O", 0.0118, 0.7354, 0.9041], ["O", 0.4203, 0.9311, 0.6246], ["Y", 0.7104, 0.6142, 0.7737], ["O", 0.4393, 0.2689, 0.8193], ["O", 0.6737, 0.9938, 0.8052], ["O", 0.876, 0.7393, 0.6349], ["Y", 0.5974, 0.1774, 0.7954], ["Y", 0.4156, 0.681, 0.7616], ["Y", 0.3453, 0.3483, 0.9297], ["N", 0.3942, 0.4365, 0.4687], ["N", 0.471, 0.8435, 0.7944], ["O", 0.6541, 0.2986, 0.7522], ["O", 0.2895, 0.999, 0.8096], ["O", 0.7722, 0.9287, 0.7388], ["O", 0.9795, 0.4273, 0.7114], ["N", 0.2155, 0.4943, 0.9355], ["Y", 0.2384, 0.9374, 0.6234], ["Y", 0.2376, 0.4411, 0.7416], ["O", 0.3615, 0.6652, 0.5949], ["O", 0.7718, 0.528, 0.5901], ["O", 0.6308, 0.9714, 0.6707], ["Si", 0.744, 0.3538, 0.8811], ["Si", 0.8322, 0.466, 0.6291], ["Y", 0.8495, 0.3041, 0.7367], ["Y", 0.7288, 0.726, 0.5984], ["Y", 0.3208, 0.3039, 0.6492], ["Si", 0.3721, 0.9347, 0.7754], ["O", 0.4404, 0.4624, 0.6494], ["O", 0.1807, 0.7723, 0.6502], ["O", 0.012, 0.776, 0.8262], ["O", 0.5339, 0.1271, 0.5732], ["Y", 0.9977, 0.7314, 0.5132], ["N", 0.4521, 0.4852, 0.8955], ["Y", 0.5524, 0.3654, 0.7006], ["Y", 0.9757, 0.4567, 0.8202], ["Y", 0.1294, 0.1677, 0.898], ["O", 0.5035, 0.2659, 0.5093]]}, "definitions": "The barrier for holes is the channel's valence edge less the insulator's, and that for electrons is the insulator's conduction edge less the channel's. By our own rule, the glass's valence edge passes over one filled level for every 20 anions, which in oxides usually puts it 0.2 to 0.7 eV under the highest, and with nitrogen can put it further. Its conduction edge passes over up to as many empty levels that are spread over fewer than ten atoms.", "run_times": ["r²SCAN and HSE06 on the channel's crystal in our DFT code (8 atoms): 279 s on 16 vCPUs (AMD EPYC).", "melt, quench and vibrations of the glass with PET-MAD, 6 runs (107 atoms): 1,615 to 1,729 s each on 4 vCPUs (Intel Xeon).", "r²SCAN relaxation of the glass in our DFT code, 6 runs (107 atoms): 178 to 528 s each on 16 vCPUs (AMD EPYC, Intel Xeon).", "levels of the glass in our DFT code, once with HSE06 and twice with dielectric-dependent PBE0, 6 runs (107 atoms): 208 to 391 s each on 16 vCPUs (AMD EPYC, Intel Xeon).", "melt and quench of the insulator on the channel with PET-MAD, 10 runs (245 atoms): 711 to 1,423 s each on 16 vCPUs (Intel Xeon).", "r²SCAN relaxation of the stack in our DFT code, 10 runs (245 atoms): 233 to 902 s each on 16 vCPUs (AMD EPYC, Intel Xeon)."]}